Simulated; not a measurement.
{"formula": "CsAgPuSeS2", "space_group": "P2_1/m", "property": "Bader charges", "method": {"name": "r²SCAN+rVV10, with Bader's analysis of the density", "program": "our DFT code", "known_error": "In our tests on over 100 crystals, our DFT code's and VASP's mean charges of an element differed by 0.01 e in the median, and by about 0.3 e at most, in perchlorates, where our DFT code's match a calculation with all the electrons."}, "notes": ["A Bader charge is not an oxidation state: in a salt it's usually smaller, and in an alloy it also counts how the atoms share the space.", "Our own script averages the atoms' charges, and gives any maximum of the density on a bond between two like atoms of a non-metal or metalloid to those atoms.", "Electrons between the atoms, as in an electride, count as an atom's unless the density has a maximum there.", "The values leave out spin–orbit coupling.", "The remaining notes are on the crystal's structure and ground state.", "A partly filled 5f shell has several states in r²SCAN, and a calculation can end in one that is up to 0.1 eV per atom above the lowest, with another gap and another ranking of the magnetic orders.", "r²SCAN puts the filled 5f levels of plutonium too high and the empty ones too low, which can close a gap, and then makes its magnetic order unreliable.", "The ground state's two gaps alone don't show whether spin–orbit coupling has inverted the bands.", "r²SCAN+rVV10 can give a metal moments that are too large, or that the real one lacks, and can choose the wrong order."], "caution": "The crystal's structure or ground state is in some doubt; see the notes after the results.", "values": {"mean_charges_e": {"Cs": 0.81, "Ag": 0.25, "Pu": 1.91, "Se": -0.79, "S": -1.09}, "mean_basin_volumes_Å3": {"Cs": 37.6, "Ag": 19.7, "Pu": 19.1, "Se": 34.0, "S": 30.8}}, "structure": {"cell": {"a": 8.894, "b": 4.147, "c": 10.085, "beta": 110.59}, "sites": [["Cs", "2e", 0.2235, 0.25, 0.2532], ["Ag", "2e", 0.0735, 0.25, 0.5995], ["Pu", "2e", 0.6783, 0.25, 0.1489], ["Se", "2e", 0.7541, 0.25, 0.4419], ["S", "2e", 0.1304, 0.25, 0.8639], ["S", "2e", 0.5294, 0.25, 0.8638]], "relaxed_in": "r²SCAN+rVV10", "starting_structure": "a calculated one from the Open Quantum Materials Database"}, "ground_state": {"method": "r²SCAN+rVV10", "program": "our DFT code", "energy_above_hull_meV_per_atom": 23, "magnetic_order": "ferromagnetic", "kind_of_order_is_decided_in_this_method": false}, "notes_on_the_results": {"notes": ["The remaining notes are on the crystal's structure and ground state.", "The ground state's moments on plutonium are the spins alone, without the orbital moments that spin–orbit coupling brings. The real moments on plutonium, and their order, may be quite different, or they may vanish.", "The magnetic order is undecided, since the lowest states are too close to rank with confidence."]}, "run_times": {"this_property": ["Our DFT code, r²SCAN+rVV10 single point with Bader charges (12 atoms, 280 k-points, spin-polarised): 1.8 min on 16 vCPUs (AMD EPYC)."]}}